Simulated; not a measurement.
{"series": "Knocking Zn, kicked with one shared ligand, off bare amorphous InGaZnO₄, along the normal, after a modification (added HCl)", "what_changes": "the coverage, and with it the site", "about": "These values are gathered from the members' own records, and the series may have further members that aren't given here. A pair of members is compared in the methods that have both. The methods disagree on it if two put it in opposite orders, each by more than any stated margin, and it's otherwise too close to tell if one is within that margin. Signs are counted likewise. A percentage is null where the mean size is within the margin. Agreement between methods doesn't show that they're right.", "quantities": [{"quantity": "the least kick that takes it off, in eV", "methods_and_checks": ["Molecular dynamics in r²SCAN in VASP, on few k-points, with each threshold found to within 3%. Where surfaces are compared, each has one site, chosen for its few bonds to the host, and beside a foreign atom if any is. It needn't be the easiest site. A group's atoms all get the same velocity, and the threshold for a recoil of just one of them could be quite different. A sample was searched again in other functionals. Three thresholds in r²SCAN were checked against electron-beam damage. A threshold's largest part is the energy to free an atom, which was checked by 24 elements' cohesive energies, without zero-point or spin–orbit terms. In r²SCAN those are a mean of 0.36 eV (6%) off, and the differences between elements 0.51 eV (25%), of which 94% have the right sign. The three thresholds meet the marks that were set beforehand, and those differences miss theirs, of 20%. Neither check has a surface of this sort, so it's unchecked."], "members": [{"member": "1 in the cell, or 0.9 per nm²: ZnCl from atom 81, with 4 bonds to O and Zn", "r²SCAN": 9.36}, {"member": "9 in the cell, or 7.7 per nm²: ZnCl from atom 83, with 4 bonds to Cl, O and Zn", "note": "ZnCl₂ leaves. Its own record lists doubts.", "r²SCAN": 5.07}]}, {"quantity": "the frozen removal energy, in eV", "methods_and_checks": ["In VASP, on few k-points. The energy to take the kicked atoms far away with every atom frozen, theirs and the slab's, as single points on the r²SCAN structure. The slab and the free atoms are each neutral, and each the lowest that a few starting spins led to. The other methods start from r²SCAN's electronic states, and only rVV10 has long-range dispersion. Nothing relaxes, so it's more than a desorption energy. It can't be measured."], "members": [{"member": "1 in the cell, or 0.9 per nm²: ZnCl from atom 81, with 4 bonds to O and Zn", "r²SCAN": 7.06, "r²SCAN+rVV10": 7.35, "PBEsol": 6.95, "RPBE": 5.39, "HSE06": 6.77}, {"member": "9 in the cell, or 7.7 per nm²: ZnCl from atom 83, with 4 bonds to Cl, O and Zn", "note": "Its own record lists doubts.", "r²SCAN": 7.15, "r²SCAN+rVV10": 7.4, "PBEsol": 6.93, "RPBE": 5.51, "HSE06": 7.17}], "agreement": {"margin": 0.1, "all methods": {"on_each_member's_sign": {"agree": 2, "disagree": 0}, "on_each_pair's_order": {"agree": 0, "disagree": 0, "too_close_to_tell": 1}}, "r²SCAN+rVV10 against r²SCAN": {"on_each_member's_sign": {"agree": 2, "disagree": 0}, "on_each_pair's_order": {"agree": 0, "disagree": 0, "too_close_to_tell": 1}, "mean_difference": 0.27, "mean_absolute_difference_as_percent_of_the_mean_size": 3.8, "mean_absolute_difference_in_changes_between_members_as_percent_of_their_mean_size": null}, "PBEsol against r²SCAN": {"on_each_member's_sign": {"agree": 2, "disagree": 0}, "on_each_pair's_order": {"agree": 0, "disagree": 0, "too_close_to_tell": 1}, "mean_difference": -0.165, "mean_absolute_difference_as_percent_of_the_mean_size": 2.3, "mean_absolute_difference_in_changes_between_members_as_percent_of_their_mean_size": null}, "RPBE against r²SCAN": {"on_each_member's_sign": {"agree": 2, "disagree": 0}, "on_each_pair's_order": {"agree": 0, "disagree": 0, "too_close_to_tell": 1}, "mean_difference": -1.66, "mean_absolute_difference_as_percent_of_the_mean_size": 23.3, "mean_absolute_difference_in_changes_between_members_as_percent_of_their_mean_size": null}, "HSE06 against r²SCAN": {"on_each_member's_sign": {"agree": 2, "disagree": 0}, "on_each_pair's_order": {"agree": 0, "disagree": 0, "too_close_to_tell": 1}, "mean_difference": -0.135, "mean_absolute_difference_as_percent_of_the_mean_size": 2.2, "mean_absolute_difference_in_changes_between_members_as_percent_of_their_mean_size": null}}}]}